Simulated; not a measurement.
{"material": "amorphous Ba₂Ta₂O₇ on Si", "family": "amorphous insulators on silicon, germanium and other cubic channels", "design": {"channel": "Si", "host": "Ta", "guest": "Ba", "share": 0.5, "nitrogen": 0}, "what": "one periodic stack of amorphous Ba₂Ta₂O₇ and Si(001), with two interfaces", "formula": "Ba18Ta18O79Si88", "method": "A stack is periodic, with two abrupt interfaces on Si(001), and has no native oxide, interlayer, hydrogen or fixed charge. The insulator has just enough extra anions to take the electrons of the faces' cut bonds. The insulator was melted and quenched between the faces by the learned potential PET-MAD, with every mass set to 25 u, under restraints that keep the channel whole, its back bonds free of anions, the anions apart and the film unpolarised. Then r²SCAN relaxed it for up to about eight steps at one k-point, with the channel's inner planes held, and lined up the two sides by the potentials at their atoms. The insulator's edges are medians over 6 cells of the glass alone, which PET-MAD quenched and r²SCAN relaxed. They are from PBE0 with 1/ε∞ of exact exchange, in one snapshot of PET-MAD's zero-point and 300 K vibrations. The channel's edges are HSE06's at r²SCAN's lattice, with the valence edge raised as spin–orbit coupling raises r²SCAN's. The code is our DFT code, but for the channel's lattice and spin–orbit shift and the glass's ε∞, which are VASP's.", "check_against_measurements": {"summary": "This method failed its check, against internal photoemission from one group on 12 channels and photoemission from seven groups on silicon. Between channels, a change in the insulator's conduction edge over the channel's valence edge was 0.68 eV off (root mean square), where 0.5 was allowed and predicting no change gives 0.70. A change of insulator was 0.69 eV off for electrons, against 0.64, and 0.87 for holes, against 0.92. Without silica, both were about twice as far off as predicting no change. Against internal photoemission, the conduction edges of insulators other than silica lay 0.5 eV too low on silicon, on average, and 0.5 eV too high on germanium. Barriers for holes were 0.7 eV too high on average, and Al₂O₃'s and HfO₂'s on silicon 0.9 to 2.3 eV too high. Nine of the alloy channels weren't compared, SiGe among them. The channel's gap, which the barrier for electrons subtracts, is unchecked, as are the density, the permittivity and the bonds.", "properties": {}}, "caveats": ["The potential feels no long-range field, and it sets where the ions near the interface end up, and so the interface's dipole. Melting eight pairs again in r²SCAN moved their mean barriers by up to 0.7 eV, and the standard errors leave that out.", "A stack has a gap if r²SCAN gives it over 0.3 eV at its one k-point. The others are averaged in, and the mean is unsound if they are the majority.", "By our own rule, a cell is partly crystallised if its cations' strongest Bragg peak is over half a perfect crystal's. Glassy ones have 0.15 to 0.4 of it, and some lie between.", "The hybrid's gaps of these glasses can miss those of real films by about 2 eV either way. Silica's is 9.9 eV against a measured 8.9 (Afanas'ev and Stesmans, 2000)."], "against_photoemission": "This very pair wasn't compared. In the check's Ta₂O₅ on Si, the barrier for holes is 0.53 eV above one group's measured value. This design may miss by another amount.", "this_stack": {"electron_barrier_ev": 1.335, "hole_barrier_ev": 3.764, "r2scan_gap_at_one_k_point_ev": 1.127}, "mean_of_all_stacks": {"electron_barrier_ev": 1.312, "hole_barrier_ev": 3.787, "percent_with_a_gap": 100.0}, "partly_crystallised": false, "strongest_bragg_peak_of_the_cations": 0.262, "mean_atom_of_the_channel_faces": {"bonds_to_insulator_anions": 2.0, "bonds_to_insulator_cations": 0.0, "bonds_along_the_face": 0.0, "share_with_under_four_bonds": 0.0}, "largest_force_left_ev_angstrom": 0.153, "quench_ps": 13.8, "structure_from_learned_potential": {"lattice_angstrom": [[10.88, 0.0, 0.0], [0.0, 10.88, 0.0], [0.0, 0.0, 33.253]], "sites_fractional": [["Si", 0.0433, 0.0324, 0.4136], ["Si", 0.2485, 0.2436, 0.4065], ["Si", 0.0262, 0.5221, 0.4124], ["Si", 0.2374, 0.7336, 0.4086], ["Si", 0.5176, 0.0237, 0.4001], ["Si", 0.7264, 0.2308, 0.4133], ["Si", 0.5287, 0.5269, 0.4144], ["Si", 0.7308, 0.7419, 0.406], ["Si", 0.1284, 0.3815, 0.3689], ["Si", 0.3753, 0.1324, 0.3626], ["Si", 0.1296, 0.8799, 0.37], ["Si", 0.3799, 0.6217, 0.3704], ["Si", 0.6285, 0.3785, 0.3715], ["Si", 0.8802, 0.1275, 0.3742], ["Si", 0.6281, 0.878, 0.3638], ["Si", 0.8802, 0.627, 0.3706], ["Si", 0.9998, 0.253, 0.3295], ["Si", 0.251, 0.9994, 0.3262], ["Si", 0.0011, 0.754, 0.3287], ["Si", 0.2534, 0.5018, 0.3276], ["Si", 0.5057, 0.2591, 0.3266], ["Si", 0.7591, 0.0062, 0.3278], ["Si", 0.498, 0.7494, 0.327], ["Si", 0.7538, 0.5017, 0.3289], ["Si", 0.125, 0.125, 0.2863], ["Si", 0.375, 0.375, 0.2863], ["Si", 0.125, 0.625, 0.2863], ["Si", 0.375, 0.875, 0.2863], ["Si", 0.625, 0.125, 0.2863], ["Si", 0.875, 0.375, 0.2863], ["Si", 0.625, 0.625, 0.2863], ["Si", 0.875, 0.875, 0.2863], ["Si", 0.0, 0.0, 0.2454], ["Si", 0.25, 0.25, 0.2454], ["Si", 0.0, 0.5, 0.2454], ["Si", 0.25, 0.75, 0.2454], ["Si", 0.5, 0.0, 0.2454], ["Si", 0.75, 0.25, 0.2454], ["Si", 0.5, 0.5, 0.2454], ["Si", 0.75, 0.75, 0.2454], ["Si", 0.125, 0.375, 0.2045], ["Si", 0.375, 0.125, 0.2045], ["Si", 0.125, 0.875, 0.2045], ["Si", 0.375, 0.625, 0.2045], ["Si", 0.625, 0.375, 0.2045], ["Si", 0.875, 0.125, 0.2045], ["Si", 0.625, 0.875, 0.2045], ["Si", 0.875, 0.625, 0.2045], ["Si", 0.0, 0.25, 0.1636], ["Si", 0.25, 0.0, 0.1636], ["Si", 0.0, 0.75, 0.1636], ["Si", 0.25, 0.5, 0.1636], ["Si", 0.5, 0.25, 0.1636], ["Si", 0.75, 0.0, 0.1636], ["Si", 0.5, 0.75, 0.1636], ["Si", 0.75, 0.5, 0.1636], ["Si", 0.125, 0.125, 0.1227], ["Si", 0.375, 0.375, 0.1227], ["Si", 0.125, 0.625, 0.1227], ["Si", 0.375, 0.875, 0.1227], ["Si", 0.625, 0.125, 0.1227], ["Si", 0.875, 0.375, 0.1227], ["Si", 0.625, 0.625, 0.1227], ["Si", 0.875, 0.875, 0.1227], ["Si", 0.9995, 0.9998, 0.0802], ["Si", 0.2549, 0.2499, 0.082], ["Si", 0.0006, 0.497, 0.0829], ["Si", 0.253, 0.7497, 0.0809], ["Si", 0.5015, 0.9966, 0.0814], ["Si", 0.7527, 0.2479, 0.0806], ["Si", 0.4998, 0.4951, 0.0808], ["Si", 0.7506, 0.7507, 0.0818], ["Si", 0.1305, 0.3779, 0.0423], ["Si", 0.3807, 0.1248, 0.0411], ["Si", 0.1314, 0.8784, 0.0397], ["Si", 0.3752, 0.6206, 0.0394], ["Si", 0.6257, 0.3684, 0.0395], ["Si", 0.8781, 0.127, 0.037], ["Si", 0.6246, 0.8707, 0.0391], ["Si", 0.8737, 0.6196, 0.043], ["Si", 0.0329, 0.2385, 0.9997], ["Si", 0.2405, 0.0227, 0.9991], ["Si", 0.016, 0.7313, 0.0054], ["Si", 0.2259, 0.5204, 0.998], ["Si", 0.5191, 0.2266, 0.9967], ["Si", 0.7298, 0.015, 0.9985], ["Si", 0.5232, 0.7186, 0.999], ["Si", 0.7381, 0.5088, 0.0003], ["O", 0.9326, 0.349, 0.7799], ["O", 0.8514, 0.3025, 0.683], ["O", 0.2536, 0.5846, 0.5628], ["Ta", 0.6539, 0.7228, 0.7812], ["Ba", 0.9317, 0.8681, 0.6269], ["Ta", 0.2231, 0.8958, 0.7002], ["O", 0.4254, 0.6993, 0.5131], ["O", 0.6423, 0.8856, 0.8067], ["Ta", 0.0542, 0.3611, 0.8182], ["O", 0.9873, 0.4769, 0.4562], ["O", 0.166, 0.2353, 0.8098], ["O", 0.5407, 0.2758, 0.8055], ["Ba", 0.7862, 0.5302, 0.697], ["Ba", 0.0796, 0.6953, 0.7675], ["O", 0.9299, 0.5779, 0.5529], ["O", 0.6187, 0.7171, 0.7276], ["O", 0.7454, 0.2775, 0.4584], ["Ta", 0.5111, 0.255, 0.8599], ["O", 0.1471, 0.3438, 0.5585], ["O", 0.1331, 0.1278, 0.9906], ["O", 0.01, 0.298, 0.9562], ["O", 0.8187, 0.9419, 0.8705], ["O", 0.4631, 0.2741, 0.9551], ["O", 0.1166, 0.6268, 0.9897], ["Ba", 0.2904, 0.8234, 0.5828], ["O", 0.8232, 0.6512, 0.6296], ["O", 0.937, 0.8022, 0.5009], ["Ba", 0.8133, 0.2297, 0.9196], ["Ba", 0.3455, 0.1904, 0.6661], ["Ba", 0.2332, 0.2214, 0.9174], ["O", 0.6278, 0.1846, 0.689], ["O", 0.7008, 0.6331, 0.5072], ["O", 0.9438, 0.7729, 0.9644], ["O", 0.9652, 0.369, 0.8668], ["O", 0.6246, 0.642, 0.4179], ["O", 0.7046, 0.1179, 0.7719], ["Ta", 0.0688, 0.2165, 0.593], ["Ta", 0.771, 0.1972, 0.6498], ["Ba", 0.5028, 0.9569, 0.9229], ["O", 0.1879, 0.3224, 0.7143], ["O", 0.3019, 0.9985, 0.9563], ["O", 0.3955, 0.367, 0.6015], ["Ta", 0.5963, 0.2322, 0.7425], ["O", 0.0203, 0.5408, 0.7061], ["Ba", 0.4883, 0.5083, 0.9253], ["O", 0.6339, 0.3517, 0.8855], ["O", 0.0295, 0.9943, 0.4611], ["O", 0.6154, 0.1257, 0.4184], ["O", 0.7657, 0.7875, 0.563], ["O", 0.1401, 0.5062, 0.8109], ["O", 0.8104, 0.6601, 0.7839], ["O", 0.8187, 0.9922, 0.5198], ["Ta", 0.245, 0.4474, 0.5946], ["O", 0.9023, 0.2195, 0.6067], ["O", 0.9988, 0.8057, 0.8864], ["O", 0.4731, 0.7507, 0.9552], ["Ta", 0.0101, 0.9513, 0.8519], ["O", 0.0263, 0.1345, 0.5406], ["O", 0.0675, 0.8319, 0.6925], ["O", 0.7692, 0.96, 0.9535], ["O", 0.6354, 0.2429, 0.6108], ["O", 0.3318, 0.869, 0.6569], ["Ta", 0.7621, 0.8246, 0.5057], ["O", 0.6283, 0.6106, 0.9902], ["Ba", 0.7405, 0.4402, 0.8183], ["Ta", 0.9928, 0.9738, 0.5167], ["Ta", 0.5432, 0.5714, 0.5169], ["Ba", 0.9981, 0.5289, 0.9251], ["O", 0.1321, 0.9012, 0.8178], ["O", 0.6352, 0.3955, 0.7438], ["O", 0.5605, 0.6068, 0.8064], ["O", 0.5788, 0.5978, 0.5753], ["Ta", 0.7838, 0.6135, 0.5775], ["Ta", 0.4227, 0.8618, 0.4843], ["O", 0.5048, 0.4989, 0.4624], ["O", 0.0585, 0.0758, 0.8835], ["O", 0.7674, 0.8117, 0.4469], ["O", 0.3254, 0.2912, 0.4437], ["Ba", 0.8882, 0.352, 0.5132], ["O", 0.5843, 0.4761, 0.6476], ["O", 0.6262, 0.1194, 0.9829], ["O", 0.347, 0.9562, 0.5204], ["O", 0.3847, 0.3671, 0.8669], ["O", 0.4292, 0.2087, 0.7401], ["O", 0.673, 0.1278, 0.8567], ["O", 0.7532, 0.7085, 0.9075], ["O", 0.0793, 0.8892, 0.5565], ["Ba", 0.3596, 0.4337, 0.7836], ["O", 0.2907, 0.783, 0.4517], ["O", 0.2487, 0.5506, 0.6427], ["O", 0.419, 0.1094, 0.8699], ["O", 0.7922, 0.4537, 0.9595], ["O", 0.1541, 0.0937, 0.6168], ["Ba", 0.3086, 0.0461, 0.7936], ["O", 0.4501, 0.9748, 0.4409], ["Ta", 0.8507, 0.8332, 0.9184], ["Ba", 0.9962, 0.1702, 0.7306], ["Ba", 0.4476, 0.6572, 0.6788], ["O", 0.2563, 0.4692, 0.9539], ["O", 0.2876, 0.8263, 0.7455], ["Ba", 0.1044, 0.6376, 0.5037], ["O", 0.5909, 0.8774, 0.5006], ["O", 0.8317, 0.0469, 0.6633], ["O", 0.7477, 0.4345, 0.5778], ["O", 0.2097, 0.0596, 0.7146], ["O", 0.1428, 0.1421, 0.4183], ["O", 0.1304, 0.6328, 0.4218], ["O", 0.2725, 0.561, 0.7229], ["Ba", 0.494, 0.2259, 0.4854], ["Ta", 0.7412, 0.0246, 0.8192], ["O", 0.1346, 0.3492, 0.6336], ["Ta", 0.5824, 0.4054, 0.5977], ["Ta", 0.1646, 0.4728, 0.6901], ["O", 0.5287, 0.4056, 0.5362], ["O", 0.9129, 0.028, 0.8066]]}, "structure_after_r2scan": {"lattice_angstrom": [[10.88, 0.0, 0.0], [0.0, 10.88, 0.0], [0.0, 0.0, 33.253]], "sites_fractional": [["Si", 0.039, 0.0339, 0.4138], ["Si", 0.2449, 0.2434, 0.4062], ["Si", 0.0216, 0.5196, 0.4097], ["Si", 0.2316, 0.7317, 0.4065], ["Si", 0.5132, 0.0215, 0.3999], ["Si", 0.7215, 0.2296, 0.4117], ["Si", 0.5251, 0.5247, 0.4123], ["Si", 0.727, 0.739, 0.4052], ["Si", 0.1259, 0.3791, 0.3681], ["Si", 0.3721, 0.1313, 0.3629], ["Si", 0.1251, 0.8812, 0.3701], ["Si", 0.3765, 0.6207, 0.3697], ["Si", 0.6252, 0.3768, 0.3704], ["Si", 0.8782, 0.1267, 0.3742], ["Si", 0.6248, 0.8766, 0.364], ["Si", 0.8765, 0.6265, 0.3697], ["Si", 0.9984, 0.2508, 0.3288], ["Si", 0.2491, 0.9986, 0.3261], ["Si", 0.9997, 0.7533, 0.3282], ["Si", 0.2514, 0.5, 0.327], ["Si", 0.5031, 0.2564, 0.3261], ["Si", 0.757, 0.0049, 0.3278], ["Si", 0.4968, 0.7478, 0.3266], ["Si", 0.7515, 0.5005, 0.3282], ["Si", 0.125, 0.125, 0.2863], ["Si", 0.375, 0.375, 0.2863], ["Si", 0.125, 0.625, 0.2863], ["Si", 0.375, 0.875, 0.2863], ["Si", 0.625, 0.125, 0.2863], ["Si", 0.875, 0.375, 0.2863], ["Si", 0.625, 0.625, 0.2863], ["Si", 0.875, 0.875, 0.2863], ["Si", 0.0, 0.0, 0.2454], ["Si", 0.25, 0.25, 0.2454], ["Si", 0.0, 0.5, 0.2454], ["Si", 0.25, 0.75, 0.2454], ["Si", 0.5, 0.0, 0.2454], ["Si", 0.75, 0.25, 0.2454], ["Si", 0.5, 0.5, 0.2454], ["Si", 0.75, 0.75, 0.2454], ["Si", 0.125, 0.375, 0.2045], ["Si", 0.375, 0.125, 0.2045], ["Si", 0.125, 0.875, 0.2045], ["Si", 0.375, 0.625, 0.2045], ["Si", 0.625, 0.375, 0.2045], ["Si", 0.875, 0.125, 0.2045], ["Si", 0.625, 0.875, 0.2045], ["Si", 0.875, 0.625, 0.2045], ["Si", 0.0, 0.25, 0.1636], ["Si", 0.25, 0.0, 0.1636], ["Si", 0.0, 0.75, 0.1636], ["Si", 0.25, 0.5, 0.1636], ["Si", 0.5, 0.25, 0.1636], ["Si", 0.75, 0.0, 0.1636], ["Si", 0.5, 0.75, 0.1636], ["Si", 0.75, 0.5, 0.1636], ["Si", 0.125, 0.125, 0.1227], ["Si", 0.375, 0.375, 0.1227], ["Si", 0.125, 0.625, 0.1227], ["Si", 0.375, 0.875, 0.1227], ["Si", 0.625, 0.125, 0.1227], ["Si", 0.875, 0.375, 0.1227], ["Si", 0.625, 0.625, 0.1227], ["Si", 0.875, 0.875, 0.1227], ["Si", 0.9998, 0.9991, 0.0807], ["Si", 0.2539, 0.2504, 0.0822], ["Si", 0.9997, 0.4977, 0.0831], ["Si", 0.2526, 0.749, 0.0812], ["Si", 0.501, 0.9974, 0.0816], ["Si", 0.7512, 0.248, 0.0808], ["Si", 0.4991, 0.4955, 0.0809], ["Si", 0.7501, 0.7505, 0.0819], ["Si", 0.127, 0.3763, 0.0427], ["Si", 0.3787, 0.1247, 0.0413], ["Si", 0.1299, 0.8767, 0.0402], ["Si", 0.3738, 0.6199, 0.0395], ["Si", 0.6236, 0.3683, 0.0394], ["Si", 0.876, 0.1248, 0.038], ["Si", 0.6228, 0.8698, 0.0394], ["Si", 0.8728, 0.6197, 0.0431], ["Si", 0.0274, 0.2361, 0.0008], ["Si", 0.2372, 0.0218, 0.0003], ["Si", 0.0161, 0.7295, 0.0058], ["Si", 0.2232, 0.5174, 0.999], ["Si", 0.5178, 0.224, 0.9969], ["Si", 0.7301, 0.012, 0.9997], ["Si", 0.5207, 0.7198, 0.9992], ["Si", 0.7353, 0.5109, 0.0009], ["O", 0.9204, 0.3582, 0.7809], ["O", 0.8105, 0.2826, 0.6891], ["O", 0.2297, 0.5838, 0.5625], ["Ta", 0.6436, 0.723, 0.7807], ["Ba", 0.9043, 0.8633, 0.6251], ["Ta", 0.1983, 0.8916, 0.6998], ["O", 0.4109, 0.6943, 0.5114], ["O", 0.6459, 0.8845, 0.8074], ["Ta", 0.0398, 0.3637, 0.82], ["O", 0.9821, 0.4739, 0.4538], ["O", 0.1582, 0.2496, 0.8056], ["O", 0.5276, 0.2807, 0.8081], ["Ba", 0.7596, 0.5215, 0.695], ["Ba", 0.0556, 0.6798, 0.7638], ["O", 0.9144, 0.5646, 0.5496], ["O", 0.6028, 0.7182, 0.7275], ["O", 0.7353, 0.2778, 0.457], ["Ta", 0.4989, 0.2562, 0.8623], ["O", 0.123, 0.339, 0.5591], ["O", 0.1295, 0.127, 0.9914], ["O", 0.0013, 0.2924, 0.9566], ["O", 0.8226, 0.9501, 0.8709], ["O", 0.4664, 0.2652, 0.9534], ["O", 0.1159, 0.6249, 0.9894], ["Ba", 0.2764, 0.8165, 0.5817], ["O", 0.8144, 0.6359, 0.6278], ["O", 0.9281, 0.8011, 0.5016], ["Ba", 0.7922, 0.2372, 0.9245], ["Ba", 0.3306, 0.1784, 0.6686], ["Ba", 0.2283, 0.2194, 0.9202], ["O", 0.586, 0.1755, 0.6907], ["O", 0.6891, 0.6271, 0.5063], ["O", 0.9459, 0.7712, 0.9641], ["O", 0.9504, 0.3589, 0.8685], ["O", 0.6217, 0.6387, 0.4173], ["O", 0.6857, 0.1229, 0.7742], ["Ta", 0.0369, 0.2185, 0.595], ["Ta", 0.7331, 0.1871, 0.6514], ["Ba", 0.4976, 0.9607, 0.9258], ["O", 0.1573, 0.3045, 0.7069], ["O", 0.2956, 0.9983, 0.9568], ["O", 0.3691, 0.3659, 0.6019], ["Ta", 0.5709, 0.2308, 0.7445], ["O", 0.9927, 0.5295, 0.7043], ["Ba", 0.4791, 0.5077, 0.9283], ["O", 0.6227, 0.3569, 0.8859], ["O", 0.0172, 0.9992, 0.4618], ["O", 0.613, 0.1221, 0.4174], ["O", 0.7539, 0.7758, 0.5627], ["O", 0.1202, 0.5123, 0.8165], ["O", 0.796, 0.6514, 0.7817], ["O", 0.8029, 0.9842, 0.5208], ["Ta", 0.2187, 0.4468, 0.594], ["O", 0.8727, 0.2177, 0.6121], ["O", 0.0055, 0.8188, 0.8873], ["O", 0.4702, 0.7512, 0.955], ["Ta", 0.0062, 0.952, 0.8478], ["O", 0.9976, 0.1325, 0.5441], ["O", 0.0411, 0.8328, 0.6911], ["O", 0.7709, 0.9597, 0.9541], ["O", 0.6044, 0.2445, 0.6127], ["O", 0.3066, 0.8777, 0.656], ["Ta", 0.7502, 0.8164, 0.5054], ["O", 0.6268, 0.6128, 0.9899], ["Ba", 0.7244, 0.439, 0.8186], ["Ta", 0.9775, 0.9717, 0.5171], ["Ta", 0.5289, 0.5675, 0.5148], ["Ba", 0.9922, 0.5237, 0.9262], ["O", 0.0971, 0.8842, 0.8073], ["O", 0.6056, 0.3949, 0.7431], ["O", 0.5471, 0.6118, 0.8069], ["O", 0.5661, 0.5943, 0.5736], ["Ta", 0.7708, 0.6003, 0.5759], ["Ta", 0.4119, 0.8599, 0.4832], ["O", 0.5002, 0.4939, 0.4606], ["O", 0.1032, 0.0682, 0.869], ["O", 0.7628, 0.8055, 0.447], ["O", 0.3184, 0.2963, 0.4435], ["Ba", 0.8815, 0.3479, 0.5093], ["O", 0.5565, 0.483, 0.6463], ["O", 0.626, 0.1166, 0.9841], ["O", 0.335, 0.9494, 0.5204], ["O", 0.3712, 0.3675, 0.8688], ["O", 0.4037, 0.2078, 0.7455], ["O", 0.6587, 0.127, 0.8596], ["O", 0.7658, 0.7072, 0.9051], ["O", 0.0658, 0.8917, 0.5577], ["Ba", 0.3428, 0.4351, 0.7874], ["O", 0.2821, 0.7825, 0.4501], ["O", 0.2271, 0.5489, 0.6431], ["O", 0.4082, 0.1093, 0.871], ["O", 0.7871, 0.4558, 0.9594], ["O", 0.1259, 0.1059, 0.6219], ["Ba", 0.2813, 0.0507, 0.7989], ["O", 0.444, 0.9776, 0.4416], ["Ta", 0.8555, 0.8353, 0.9186], ["Ba", 0.9773, 0.1689, 0.7331], ["Ba", 0.4155, 0.6567, 0.6846], ["O", 0.2533, 0.4634, 0.9549], ["O", 0.2688, 0.7989, 0.7392], ["Ba", 0.0928, 0.6343, 0.5006], ["O", 0.5805, 0.8699, 0.5001], ["O", 0.7786, 0.029, 0.6594], ["O", 0.7238, 0.4246, 0.5764], ["O", 0.1925, 0.0493, 0.7205], ["O", 0.141, 0.1411, 0.4195], ["O", 0.1257, 0.6304, 0.4199], ["O", 0.2449, 0.5381, 0.7237], ["Ba", 0.4897, 0.2273, 0.4829], ["Ta", 0.7319, 0.031, 0.821], ["O", 0.0935, 0.3652, 0.6316], ["Ta", 0.5552, 0.4077, 0.5969], ["Ta", 0.1364, 0.4612, 0.6873], ["O", 0.5007, 0.4055, 0.536], ["O", 0.9016, 0.0493, 0.8078]]}, "definitions": "The barrier for holes is the channel's valence edge less the insulator's, and that for electrons is the insulator's conduction edge less the channel's. By our own rule, the glass's valence edge passes over one filled level for every 20 anions, which in oxides usually puts it 0.2 to 0.7 eV under the highest, and with nitrogen can put it further. Its conduction edge passes over up to as many empty levels that are spread over fewer than ten atoms.", "run_times": ["r²SCAN and HSE06 on the channel's crystal in our DFT code (8 atoms): 26 s on 16 vCPUs (Intel Xeon).", "melt, quench and vibrations of the glass with PET-MAD, 6 runs (99 atoms): 1,516 to 2,154 s each on 4 vCPUs (AMD EPYC).", "r²SCAN relaxation of the glass in our DFT code, 6 runs (99 atoms): 281 to 821 s each on 16 vCPUs (AMD EPYC, Intel Xeon).", "levels of the glass in our DFT code, once with HSE06 and twice with dielectric-dependent PBE0, 6 runs (99 atoms): 267 to 786 s each on 16 vCPUs (AMD EPYC, Intel Xeon).", "melt and quench of the insulator on the channel with PET-MAD, 10 runs (203 atoms): 536 to 1,494 s each on 16 vCPUs (AMD EPYC, Intel Xeon).", "r²SCAN relaxation of the stack in our DFT code, 10 runs (203 atoms): 139 to 433 s each on 16 vCPUs (AMD EPYC, Intel Xeon)."]}